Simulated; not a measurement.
{"formula": "Sr2MgMoO6", "space_group": "I4/m", "property": "point defect", "of": {"defect": "Li on Mg's site"}, "method": {"name": "r²SCAN supercell at one k-point, searched from several starting structures in PBEsol, relaxed in VASP, given its energies by single points in our DFT code, corrected for its size, and set against HSE06's band edges", "program": "VASP 6.6.1 for the supercells' structures, with our DFT code for their energies, our DFT code for the band edges and the permittivity, and pydefect 0.10.1 for the correction", "known_error": "Twenty-four acceptors' levels were 0.26 eV from measured ones on average, and mostly too deep; formation energies were 0.5 eV off for Schottky and Frenkel pairs, nearly all in halides, and a like calculation of neutral oxygen vacancies was 0.8 eV off. All those tests but the oxygen vacancies' had VASP's energies for the supercells, and not our DFT code's. The cells weren't relaxed again in our DFT code, which would usually change the energies only slightly."}, "notes": ["Charges from +3 to −1 were calculated, in a supercell of 60 atoms whose images lie 9.6 Å apart. There, at one mean-value k-point, away from Γ, VASP relaxed 16 defect structures with PBEsol, and then, with r²SCAN, the best at each charge that the defect held. A relaxation stops, often at its first step in the second functional, once it is predicted to gain under 4 meV more in the first or 8 meV in the second, and that gain is counted. One that runs out of steps may have up to 50 meV left. The size correction (after Kumagai and Oba) uses a static permittivity of 21 to 25 by axis.", "Only the nearest neighbours are listed, so longer bonds may be left out. In such a compound of Mo, HSE06's gap may be too wide as well as too narrow, and the levels' depths err with it. The edges' error also passes into the formation energies of charged states, and of those with a shallow or localised carrier.", "The remaining notes are on the crystal's structure and ground state.", "A measured crystal that otherwise matches it is reported with a distortion to a lower symmetry, which the calculated one lacks.", "The gap in r²SCAN is typically 20 to 30% too narrow, by our tests."], "caution": "Some of these results are doubtful; see the notes after them.", "values": {"host_band_gap_eV": 3.54, "stable_charges": null, "transition_levels": [{"charges": "+2/-1", "above_valence_band_eV": null, "below_conduction_band_eV": null}], "formation_energy_with_fermi_level_at_valence_band_top_eV": {"+2": null, "+1": 0.28, "-1": 1.96}, "formation_energy_with_fermi_level_in_mid_gap_eV": 0.19, "growth_for_these_energies": {"favours_the_defect": "most", "chemical_potentials_from_elements_at_0_K_eV": {"Li": -2.52, "Mg": -5.2}, "in_equilibrium_with": ["O₂ gas at 1000 K and 1 bar", "solid Sr₃MoO₆ (structure by analogy)", "solid SrMoO₄ from the Materials Project", "solid Li₄MoO₅"]}, "unpaired_electrons": {"+2": null, "-1": 0}}, "structure": {"cell": {"a": 5.559, "c": 7.959}, "sites": [["Sr", "4d", 0, 0.5, 0.25], ["Mg", "2a", 0, 0, 0], ["Mo", "2b", 0, 0, 0.5], ["O", "4e", 0, 0, 0.259], ["O", "8h", 0.2239, 0.2946, 0]], "relaxed_in": "r²SCAN", "starting_structure": "a measured one from the Crystallography Open Database"}, "ground_state": {"method": "r²SCAN", "program": "our DFT code", "energy_above_hull_meV_per_atom": 0, "magnetic_order": "none"}, "notes_on_the_results": {"notes": ["Aligned by the mean electrostatic potential, HSE06's valence-band top lies 0.73 eV below r²SCAN's, and its conduction-band bottom 0.24 eV above r²SCAN's, whose gap is 2.57 eV with the supercell's settings. Unless it is said below, a deep level stays put while those edges move, so its depth changes by that edge's shift.", "The formation energies and levels are from single points in our DFT code with r²SCAN, at the same k-point, on the structures that VASP relaxed: the perfect cell's and the defect's at charges of +3, +2, +1 and −1, and also as the trapped hole distorts it. The elements' energies are our DFT code's too, as the chemical potentials are. The structures, the spins, the orbitals that decide which states count and the relaxation that follows a capture are VASP's. So are r²SCAN's own gap and band edges above.", "At a charge of −1, it has 6 O at 2.07 to 2.10 Å, where Mg had 6 O at 2.06 Å. At a charge of +2, with one unpaired electron and 84% of the atoms' spin on two O, it has 6 O at 1.87 to 2.16 Å, where Mg had 6 O at 2.06 Å, and lies 0.4 Å off the site, and one O atom has moved 1.5 Å off its site, and two O have formed a bond of 1.36 Å.", "The following capture's numbers are only for information, and aren't settled, since one of its two states is never stable. At a charge of 0 the defect can capture an electron from the conduction-band bottom, which frees 2.83 eV. The atoms then move, by 3.4 amu^½ Å in mass-weighted distance, and give 1.36 eV to phonons, so the emission peaks at 1.47 eV. Of that relaxation, 0.34 eV is the correction for the cell's size, mostly for the ions' polarisation beyond it. The motion and its forces are only those within the cell. By the forces that set off that motion, the phonons' mean energy is 51 meV, and so the Huang–Rhys factor is 26. That makes the band 0.62 eV wide at half its height in the cold, and 0.72 eV at 300 K. The two states' parabolas cross 0.40 eV up, which is the classical barrier to capture without light. Any error in HSE06's gap passes into these energies. This capture is at the level (0/−1), 0.71 eV above the valence-band top and 2.83 eV below the conduction-band bottom. That isn't among the levels above, since the state at a charge of 0 misses being stable by 0.17 eV where it comes nearest. In that state the hole traps itself. It is shared by two O, which close from 2.70 to 2.36 Å and hold 57% and 29% of its orbital.", "Where this defect's charge is +2 or +1, an atom has left its site, or a carrier lies some way off, so the defect has no clear centre. The size correction's point charge is then put at whichever of several places, among the defect's parts, makes the correction largest. One point charge describes so extended a defect only roughly, so those energies and their levels are less sure.", "With the Fermi level at the valence-band top, the formation energy is 1.25 eV at a charge of 0. By these runs that charge is never stable.", "O₂ is taken as no richer than at 1000 K and 1 bar, and all else is at 0 K. With the Fermi level near enough to the valence-band top, or less than 1.58 eV below the conduction-band bottom, its energy is below zero, so it would form until it had pushed the Fermi level back.", "With two or more holes, this defect may have a lower structure than the search found, since two O atoms can then bond, and not every pair was tried. So the values that this is likeliest to change aren't given, and the others are for the structures that were found.", "At one or more charges, the potentials at the distant atoms, on which the correction for the supercell's size is aligned, disagree among themselves. So that correction is unusually uncertain there, and the values that it's likeliest to spoil aren't given.", "The remaining notes are on the crystal's structure and ground state.", "The crystal's relaxation began in space group P-1 with 10 atoms in the primitive cell, and ended within 0.03 Å of the higher symmetry of space group I4/m."]}, "run_times": {"this_property": ["Our DFT code, r²SCAN single point (10 atoms, 4×4×4 k-mesh): 7 s on 4 vCPUs (AMD EPYC).", "Our DFT code, r²SCAN single point (10 atoms, 7×7×7 k-mesh): 10 s on 16 vCPUs (AMD EPYC).", "Our DFT code, HSE06 single point with band energies (10 atoms, 4×4×4 k-mesh, bands at 1 k-point): 35 s on 16 vCPUs (AMD EPYC).", "Our DFT code, r²SCAN single point with band energies (10 atoms, 210 k-points, bands at 4 k-points): 16 s on 4 vCPUs (AMD EPYC).", "Our DFT code, r²SCAN DFPT Γ-point phonons, permittivity and Born charges with their ground state (10 atoms, 5×5×5 k-mesh, further k-points of its own for the field's response): 34 s on 16 vCPUs (AMD EPYC).", "pydefect, finite-size charge corrections, 24 runs: 2 to 4 s each on 4 vCPUs, summing to 56 s.", "Our DFT code, r²SCAN single point, 6 runs (60 atoms, 1 k-point): from 17 s (charged cell) to 43 s (spin-polarised, charged cell) on 4 vCPUs (Intel Xeon), summing to 2.3 min.", "Our DFT code, r²SCAN single point with band energies (10 atoms, 210 k-points, bands at 16 k-points): 19 s on 4 vCPUs (Intel Xeon).", "Its runs, timed or not, include those on the perfect crystal, and any on an element, but not those behind its hull of competing phases."]}}